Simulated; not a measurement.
{"fragment": "SiH4", "formula": "SiH4", "covered_by": "I*, 7 in the cell, or 6.2 a nm²", "face": "Mo(110)", "about": "Part of a network of reactions for the thermal atomic layer deposition of Mo on itself. The slab was cut from the crystal at rev-vdW-DF2's lattice (a = 3.149 Å), and is 6.7 Å thick, with its lowest 50% of atoms held. In rev-vdW-DF2's tests of this slab with Cl, CO and an adatom, a finer k-mesh than the energies' moved an energy of adsorption by up to 0.03 eV (1.5%), a wider cell (where the site was the same) by 0.02 eV (0.8%), and more held layers by 0.02 eV (0.9%), where the percentages are of those energies' mean size. ", "method": "Plane-wave PAW DFT in our DFT code. rev-vdW-DF2 made the structures and vibrations, from starts that learned potentials proposed, and r²SCAN+rVV10, optB88-vdW and RPBE are single points on those structures. optB88-vdW is close kin to rev-vdW-DF2, so their agreement shows little. RPBE has no dispersion, so it binds large fragments too weakly, to the slab and to each other. A star marks what is adsorbed. Energies are electronic, with no zero-point energy unless they say so. PET-MAD ran with D3 dispersion. The slab is Mo64, with its lowest 32 atoms held, in a cell of 1.12 nm² by 27.5 Å, with a dipole correction. Its k-mesh is 2×2 shifted for structures and 3×3 for energies, which are extrapolated from a Gaussian smearing of 0.2 eV. Each energy had a search for lower electronic states. rev-vdW-DF2's also tested for a magnet, and the other methods have spin only where it found one. In a bond or a structure the slab's atoms are marked (s) and the layer's (l), and z is from the slab's highest atom under the layer alone. Atoms count as bonded within 1.22 times the sum of their covalent radii plus 0.1 Å, and hollows of different stacking aren't told apart. Wavenumbers are with the slab held still, so by the reduced mass the stretch of a bond to one of its atoms is too low, by up to about half where that atom is much the lighter. The layer is held still too, so the stretch of a heavy atom's bond to one of its light atoms can be several times too low. The layer's copies are spectators, and whatever the equation names is added to them. Every structure has that same count, which stay whole on the slab but are arranged anew, and its energy is taken against the layer alone, as its own search arranged it, which needn't be the lowest way. What is added can squeeze the spectators into the rest of a small cell, which can cost more than on a wide face at this coverage. Only a metal atom that is added, bare or in a complex, may bond to spectators, and not if one of its ligands is their like. Any other bond to one counts as another species, and so as another step. Whether such a layer would form, or last at a process's temperature, isn't tested here.", "the_layer_alone_in_rev-vdW-DF2": {"copies_by_their_bonds": {"I to 3 Mo": 6, "I to 4 Mo": 1}}, "known_errors": ["Against 9 binding energies of H, O and small molecules on Ru, Rh and Ir, derived from measurements, the mean absolute error was 0.33 eV (29% of the mean size) in rev-vdW-DF2, 0.49 (43%) in r²SCAN+rVV10, 0.33 (29%) in optB88-vdW and 0.29 (25%) in RPBE. In rev-vdW-DF2, all of them were too strong. RPBE's error is mostly that of NH₃ and two alkanes, which it binds too weakly or not at all. In rev-vdW-DF2, 7 differences between them of over 0.2 eV (0.61 on average) were 25% off, and 100% had the right sign. So rev-vdW-DF2 missed our pass mark (0.2 eV and 25%, with differences under 50% off and 85% right in sign). Trends between faces are barely tested. No measured case had a halogen, a precursor or a large ligand, or was on Mo or a compound.", "That check is of clean faces. Among spectators only two values were checked, water's binding among O on Ru and CO's barrier to burning among O on Rh (with 0.44 of a layer, against the measured 0.5), and the mean absolute error was 0.18 eV (20% of the mean size) in rev-vdW-DF2, 0.33 (37%) in r²SCAN+rVV10, 0.18 (21%) in optB88-vdW and 0.27 (30%) in RPBE. These are too few for a pass.", "A lower arrangement may exist. A fragment that is no step's reactant has seldom had such a start.", "Of 161 random states and tops on covered faces, a search twice as long from another seed found one lower by over 0.1 eV for 29 (18%), by 1.12 eV at most, and only a higher one for 25. It found one for 1 of the 2 that had none.", "In 14 random cases with no spin in the narrower cells, VASP's r²SCAN+rVV10 gave the saddles' heights over their two ends within 0.008 eV of this program's on average (1.0% of their mean size), and 0.04 eV at worst."], "search": "The learned potential PET-MAD relaxed 56 starts, and then 48 changes to the lowest. The starts brought the free molecule down onto the layer or into a hole in it, or took its poses from the clean face, so a lower form may lie behind a barrier. Some were set aside, as it broke up (30 starts). Another learned potential relaxed the lowest again. DFT relaxed 5 of the proposed structures.", "reaction": "SiH4(g) → SiH4*", "its_energy_eV": {"covered": {"rev-vdW-DF2": -0.37, "r²SCAN+rVV10": -0.5, "optB88-vdW": -0.19, "RPBE": 0.5, "range": "1.00 eV, 256% of their mean size (0.31 eV without RPBE)", "signs": "differ, but only by RPBE's"}, "clean": {"rev-vdW-DF2": -2.45, "r²SCAN+rVV10": -2.78, "optB88-vdW": -2.26, "RPBE": -1.83}}, "rise_from_the_clean_face_eV": {"rev-vdW-DF2": 2.08, "r²SCAN+rVV10": 2.29, "optB88-vdW": 2.07, "RPBE": 2.33, "range": "0.26 eV, 12% of their mean size (0.22 eV without RPBE)", "signs": "agree"}, "entrance": "PET-MAD pressed the molecule through the layer onto the slab and lifted it off in several ways, and DFT relaxed only the highest point of the lowest one or two, with the height of its centre held and springs that keep its bonds from stretching far, which can raise it. A point whose layer then moved by over 0.8 Å is passed over, so the easiest way in may be lower. It lay 3.5 Å from the slab, and at -0.10 eV against the free molecule in rev-vdW-DF2. So no clear barrier over the gas was seen, but the potential may hide one further in.", "in_rev-vdW-DF2": {"bonded": "Si to 4 Mo; H to 1 Mo (×3)", "bonded_on_the_clean_face": "Si to 3 Mo; H to 1 Mo (×3)", "bonds_to_the_slab_Å": {"Si1–Mo(s)": [2.48, 2.52, 2.7, 2.87], "H2–Mo(s)": [1.83], "H4–Mo(s)": [1.82], "H5–Mo(s)": [1.79]}, "own_bonds_Å": {"Si1–H2": 1.68, "Si1–H3": 1.5, "Si1–H4": 1.73, "Si1–H5": 1.63}, "bader_charge_e": -0.62, "bader_charges_e": {"Si1": 1.58, "H2": -0.53, "H3": -0.62, "H4": -0.5, "H5": -0.55}, "work_function_eV": {"the_layer_alone": 4.12, "with_it": 4.33}, "wavenumbers_cm-1": "226 233 338 530 607 624 655 757 1065 1251 1442 1507 1533 1601 2123", "to_the_nearest_spectators_Å": ["H5–I(l) 2.68", "H5–I(l) 2.75", "H2–I(l) 3.02"], "structure_Å": "Si1 0.00 0.00 1.79; H2 0.92 1.40 1.65; H3 0.32 -0.22 3.23; H4 -1.00 -1.41 1.67; H5 -1.35 0.85 2.12; Mo(s) -0.97 -1.22 -0.14; Mo(s) -1.94 1.37 0.51; Mo(s) 1.80 -1.26 -0.06; Mo(s) 0.87 1.33 -0.18; I(l) -3.97 1.19 2.55; I(l) -1.36 3.60 2.27; I(l) 2.46 3.80 2.66"}, "doubts": ["Some of these results are doubtful; see the notes after them."], "notes_on_the_results": {"doubts": ["On PET-MAD 30 of 56 starts of SiH4* broke up, so it may split where it reaches the slab, as most of those starts put it in a ready hole in the layer. Its state is only the lowest that stayed whole.", "In rev-vdW-DF2 1 of 2 starts of SiH4* on the clean face didn't stay as they were. The lowest of those became SiH3* + H*, 0.32 eV below the given state, which may be short-lived.", "On PET-MAD 29 of 32 starts of SiH4* on the clean face broke up, so it may split as it lands. Its state is only the lowest that stayed whole."]}, "run_times": ["a search for a fragment's layers with the learned potential PET-MAD (74 atoms): 528 s on 16 vCPUs (AMD EPYC).", "anneals by molecular dynamics, and relaxations with a learned potential, and not DFT (71 atoms): 73 s on one shared H100.", "relaxations with a learned potential, and not DFT, 2 runs (71 to 76 atoms): 1 to 3 s each on one shared H100.", "rev-vdW-DF2 relaxation of a slab in our DFT code, 10 runs (71 to 76 atoms): 49 to 472 s each on 16 vCPUs (AMD EPYC, Intel Xeon).", "rev-vdW-DF2 single point on a slab in our DFT code, with a search for lower electronic states, 8 runs (71 to 76 atoms): 24 to 521 s each on 16 vCPUs (AMD EPYC, Intel Xeon).", "a search for a fragment's poses with the learned potential PET-MAD (69 atoms): 153 s on 16 vCPUs (AMD EPYC).", "a search for a fragment's poses among spectators with the learned potential PET-MAD (76 atoms): 516 s on 16 vCPUs (Intel Xeon).", "r²SCAN+rVV10 single point on a slab in our DFT code, with a search for lower electronic states, 4 runs (71 to 76 atoms): 151 to 404 s each on 16 vCPUs (AMD EPYC, Intel Xeon).", "optB88-vdW single point on a slab in our DFT code, with a search for lower electronic states, 4 runs (71 to 76 atoms): 50 to 91 s each on 16 vCPUs (AMD EPYC, Intel Xeon).", "RPBE single point on a slab in our DFT code, with a search for lower electronic states, 4 runs (71 to 76 atoms): 38 to 59 s each on 16 vCPUs (AMD EPYC).", "rev-vdW-DF2 force constants of an adsorbate by finite differences in our DFT code (76 atoms): 503 s on 16 vCPUs (AMD EPYC).", "rev-vdW-DF2 relaxation with a molecule's height held in our DFT code, with the learned potential PET-MAD choosing the steps, 2 runs (76 atoms): 210 to 379 s each on 16 vCPUs (Intel Xeon)."]}